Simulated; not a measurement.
{"formula": "ZnAs", "space_group": "Pbca", "property": "relaxed structure and ground state", "method": {"name": "HSEsol", "program": "dft", "in_general": "The crystal is relaxed with density functional theory in a plane-wave PAW code, using HSEsol, a hybrid of PBEsol with a quarter of exact exchange at short range, with spin. DFT starts from a learned potential's guess (PET-MAD or PET-OMat) where that lies near the starting structure, and from the starting structure too where the guess goes far. A few collinear magnetic orders are tried wherever a moment survives, and the relaxation keeps the starting symmetry unless such an order lowers it. All this is at 0 K, for perfectly ordered crystals, without zero-point energy, spin–orbit coupling, a Hubbard U or long-range dispersion forces. Here r²SCAN relaxes each crystal first and searches its magnetic orders. HSEsol then relaxes it again on a coarser k-mesh, and its energy is corrected to the usual mesh by the change that r²SCAN shows between the two. In HSE06, where we tested it, that leaves an error of about 2 meV per atom in an insulator, and up to 20 in a metal. Where both functionals give a crystal no moments and a gap of over 0.15 eV, and r²SCAN shows that the coarser mesh displaces its structure, that is corrected in the same way.", "caveats": ["HSEsol keeps HSE06's screening length, which HSE06's authors chose partly by its agreement with 13 solids' measured band gaps, and this crystal may have been among them."]}, "structure": {"cell": {"a": 5.609, "b": 7.218, "c": 7.514}, "sites": [["Zn", "8c", 0.0372, 0.1168, 0.1341], ["As", "8c", 0.1374, 0.5733, 0.899]], "relaxed_in": "HSEsol", "starting_structure": "a measured one from the Crystallography Open Database", "before_relaxation": {"space_group": "Pbca", "cell": {"a": 5.673, "b": 7.275, "c": 7.557}, "sites": [["Zn", "8c", 0.0414, 0.1202, 0.1355], ["As", "8c", 0.1382, 0.5727, 0.8992]]}}, "values": {"volume_Å3_per_atom": 19.01, "density_g_per_cm3": 6.13, "formation_energy_eV_per_atom": -0.21, "band_gap_eV": 0.87, "least_direct_gap_eV": 1.34, "magnetic_order": "none"}, "measured": ["Measured at 300 K: a = 5.673 Å, b = 7.275 Å and c = 7.557 Å (Fischer et al., Inorganic Chemistry, 2014; COD 4340532). The relaxed volume is 2.5% smaller. In the measured cell, the relaxed fractional coordinates put every atom within 0.04 Å of its measured place."], "notes_on_the_results": {"notes": ["Relaxed ZnAs: space group Pbca, 16 atoms in the primitive cell, 19.01 Å³ per atom, 6.13 g/cm³", "Neighbours: Zn has 4 As at 2.45 to 2.64 Å and 1 Zn at 2.66 Å [ZnAs₄, with angles of 89 to 132°]. As has 1 As at 2.41 Å and 4 Zn at 2.45 to 2.64 Å.", "Formation energy: −0.210 eV per atom, from hcp Zn (space group P6_3/mmc) and black As (space group Cmce; HSEsol puts this form 19 meV per atom lower than grey As).", "Magnetism: no moments.", "r²SCAN had relaxed the crystal to 19.43 Å³ per atom.", "Band gap (HSEsol): 0.87 eV, indirect, from a point near k = (0.45, 0, 0) to a point near k = (0.28, 0.24, 0.12). The least direct gap is 1.34 eV, at a point near k = (0.32, 0.17, 0.07). On this structure r²SCAN's gap is 0.64 eV, and its least direct gap is 1.08 eV. Here k is in the reciprocal axes of the conventional cell."]}, "run_times": {"this_calculation": ["r²SCAN single point, 5 runs (16 atoms): from 5 s (36 k-points) to 19 s (128 k-points) on 4 vCPUs (AMD EPYC), summing to 69 s.", "r²SCAN relaxation (16 atoms, 72 k-points, 5 steps): 10 s on 16 vCPUs (AMD EPYC).", "HSEsol relaxation (16 atoms, 36 k-points, 5 steps): 9.4 min on 16 vCPUs (Intel Xeon).", "r²SCAN single point with band energies, 3 runs (16 atoms, 72 k-points): from 9 s (bands at 103 k-points) to 14 s (bands at 47 k-points) on 16 vCPUs, summing to 32 s.", "r²SCAN single point with band energies, 2 runs (16 atoms, 72 k-points): 14 s (bands at 19 k-points) and 14 s (bands at 22 k-points) on 4 vCPUs (AMD EPYC).", "HSEsol single point with band energies (16 atoms, 54 k-points, bands at 7 k-points): 6.0 min on 16 vCPUs (Intel Xeon).", "Together these used 4.4 vCPU-hours."]}}